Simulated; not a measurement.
{"formula": "InTcI6", "space_group": "C2/m", "property": "magnetic ground state among collinear orders", "method": {"name": "r²SCAN+rVV10", "program": "dft", "known_error": "On insulators without a U in our tests, it told rightly whether a magnet has a net moment or is an antiferromagnet in 124 of 135, missed measured ordered moments by 0.4 μB on average, and gave an order to 9 of 22 that really have none. Its competing phases and elements may have used any of our builds. Put on one zero, their energies agreed within 0.13 meV per atom in nine of ten, but about one magnetic run in fifty ended in another state."}, "notes": ["The moments are spins alone, and a site's is that within a sphere whose radius is about 0.4 of its atom's shortest bond. That holds only a third to three quarters of a 4d or 5d ion's spin.", "The values with spin–orbit coupling rest on a further run, with no atom moved and the spins started along c. All the others leave it out.", "Without a U, the gap in r²SCAN+rVV10 of a compound with moments on an open d shell can be several times too narrow."], "caution": "Some of these results are doubtful; see the notes after them.", "structure": {"cell": {"a": 7.03, "b": 12.261, "c": 7.182, "beta": 95.36}, "sites": [["In", "2a", 0, 0, 0], ["Tc", "2c", 0, 0, 0.5], ["I", "4i", 0.3149, 0, 0.7582], ["I", "8j", 0.1567, 0.1554, 0.2839]], "relaxed_in": "r²SCAN+rVV10", "starting_structure": "a calculated one from the Alexandria database"}, "values": {"magnetic_order": "antiferromagnetic", "kind_of_order_is_decided_in_this_method": true, "net_moment_μB_per_formula_unit": 0.0, "site_moments_μB": {"Tc": [1.63, -1.63]}, "with_spin_orbit": {"sizes_of_spin_moments_μB": {"Tc": 1.62}}, "without_it_on_the_same_k_points": {"sizes_of_spin_moments_μB": {"Tc": 1.63}}, "list_of_orders": [{"order": "the ground state's order (spins opposed in none of the Tc–Tc pairs at 7.03 Å, all at 7.07 Å and all at 7.18 Å)", "energy_meV_per_magnetic_atom": -6.7}, {"order": "spins opposed in all of the Tc–Tc pairs at 7.03 Å, half at 7.07 Å and all at 7.18 Å", "energy_meV_per_magnetic_atom": -6.7}, {"order": "spins opposed in none of the Tc–Tc pairs at 7.03 Å, none at 7.07 Å and all at 7.18 Å", "energy_meV_per_magnetic_atom": -5.7}, {"order": "spins opposed in none of the Tc–Tc pairs at 7.03 Å, all at 7.07 Å and none at 7.18 Å", "energy_meV_per_magnetic_atom": -0.9}, {"order": "parallel spins", "energy_meV_per_magnetic_atom": 0}]}, "ground_state": {"method": "r²SCAN+rVV10", "program": "dft", "energy_above_hull_meV_per_atom": 49}, "notes_on_the_results": {"notes": ["By their coarse meshes of k-points, the list's energies can be several meV off.", "Spins are parallel out to 7.03 Å, and opposed in all of the Tc–Tc pairs at 7.07 Å and in all at 7.18 Å. With its spins parallel, the net moment is 2.00 μB per formula unit, which counts the spin outside the spheres too.", "This is the lowest state found from 11 collinear starts. The list's distances and energies, per Tc, are from rougher runs with fewer k-points, on the structure relaxed from parallel spins. With the full k-points, and relaxed only where that promised a gain, this state lies 6.3 meV per Tc below parallel spins. Relaxing this order promised next to no gain, so its structure is the one to which the parallel start relaxed. The list leaves out further states, from −0.9 up."]}}